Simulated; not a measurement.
{"formula": "LaRu2RhGa4", "space_group": "R-3m", "property": "plasma frequency and Fermi velocity", "method": {"name": "r²SCAN", "program": "The DFT code and BoltzTraP2 26.3.1", "known_error": "In our tests on 28 metals, its plasma frequencies missed the measured ones by 13% in the median and were mostly too high, most of all in the magnets Fe and FeSn, at 1.7 and 2.6 times the measured."}, "notes": ["BoltzTraP2 interpolated the bands from 438 irreducible k-points. The sums over the Fermi surface are at 300 K, without spin–orbit coupling. The plasma frequency is Drude's, unscreened. All electrons are taken to have one mean free path λ, which isn't calculated. Correlations that make electrons heavier are left out."], "values": {"plasma_frequency_eV": 3.87, "rms_fermi_velocity_1e5_m_per_s": 3.67, "resistivity_times_mean_free_path_1e-16_ohm_m2": 13.6, "lowest_plasma_frequency_eV": 2.15, "highest_plasma_frequency_eV": 4.49, "resistivity_times_mean_free_path_along_best_axis_1e-16_ohm_m2": 10.5, "resistivity_times_mean_free_path_along_worst_axis_1e-16_ohm_m2": 31.9}, "structure": {"cell": {"a": 4.232, "c": 26.767}, "sites": [["La", "3a", 0, 0, 0], ["Ru", "6c", 0, 0, 0.2318], ["Rh", "3b", 0, 0, 0.5], ["Ga", "6c", 0, 0, 0.1322], ["Ga", "6c", 0, 0, 0.4065]], "relaxed_in": "r²SCAN", "starting_structure": "a calculated one from the Alexandria database"}, "ground_state": {"method": "r²SCAN", "program": "dft", "energy_above_hull_meV_per_atom": 88, "magnetic_order": "none"}, "notes_on_the_results": {"notes": ["The plasma frequency is 4.49 eV in the ab plane and 2.15 along c, with a root mean square of 3.87. On their own k-mesh, these sums have 0.74 states per eV and atom at the Fermi level.", "The resistivity times λ is 10.5 × 10⁻¹⁶ Ω m² in the ab plane and 31.9 along c, with a harmonic mean of 13.6."]}, "run_times": {"this_property": ["r²SCAN single point with band energies (8 atoms, 392 k-points, bands at 66 k-points): 14 s on 4 vCPUs (AMD EPYC).", "r²SCAN single point with band energies, 4 runs (8 atoms, 392 k-points): from 11 s (bands at 169 k-points) to 17 s (bands at 320 k-points) on 16 vCPUs (AMD EPYC), summing to 53 s.", "BoltzTraP2, band interpolation and Boltzmann transport, 3 runs (8 atoms, 6 bands): from 5 s (66 irreducible k-points) to 5 s (438 irreducible k-points) on 4 vCPUs (Intel Xeon), summing to 15 s.", "Together these used 16 vCPU-minutes."]}}